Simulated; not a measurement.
{"formula": "CaSe2O5", "space_group": "Pbcn", "property": "Bader charges", "method": {"name": "r²SCAN, with Bader's analysis of the density", "program": "our DFT code", "known_error": "In our tests on over 100 crystals, our DFT code's and VASP's mean charges of an element differed by 0.01 e in the median, and by about 0.3 e at most, in perchlorates, where our DFT code's match a calculation with all the electrons."}, "notes": ["Sites are numbered by element in the order of the structure's list, and are given only where an element's atoms differ by 0.05 e or more.", "A Bader charge is not an oxidation state: in a salt it's usually smaller, and in an alloy it also counts how the atoms share the space.", "Our own script averages the atoms' charges, and gives any maximum of the density on a bond between two like atoms of a non-metal or metalloid to those atoms.", "The remaining notes are on the crystal's structure and ground state.", "The gap in r²SCAN is typically 20 to 30% too narrow, by our tests."], "caution": "The crystal's structure or ground state is in some doubt; see the notes after the results.", "values": {"mean_charges_e": {"Ca": 1.66, "Se": 2.08, "O": -1.16}, "charges_of_unlike_sites_e": {"O1": -1.06, "O2": -1.22, "O3": -1.16}, "mean_basin_volumes_Å3": {"Ca": 12.2, "Se": 16.2, "O": 17.2}}, "structure": {"cell": {"a": 6.875, "b": 11.176, "c": 6.808}, "sites": [["Ca", "4c", 0, 0.0576, 0.25], ["Se", "8d", 0.1239, 0.3429, 0.0502], ["O", "4c", 0, 0.4242, 0.25], ["O", "8d", 0.1754, 0.0708, 0.5452], ["O", "8d", 0.1968, 0.2197, 0.1639]], "relaxed_in": "r²SCAN", "starting_structure": "a calculated one from the Alexandria database"}, "ground_state": {"method": "r²SCAN", "program": "our DFT code", "energy_above_hull_meV_per_atom": 13, "magnetic_order": "none"}, "notes_on_the_results": {"notes": ["The remaining notes are on the crystal's structure and ground state.", "The crystal lies 13 meV per atom above another structure of this formula, a measured one (COD 2106897) in space group Pbca."]}, "run_times": {"this_property": ["Our DFT code, r²SCAN single point with Bader charges (32 atoms, 72 k-points): 20 s on 16 vCPUs (AMD EPYC)."]}}